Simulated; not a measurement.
{"formula": "Rb2MgH2F2", "space_group": "I4/mmm", "property": "spin–orbit splittings at the band edges", "method": {"name": "r²SCAN with spin–orbit coupling", "program": "dft", "known_error": "In our tests on 11 semiconductors with no atom heavier than tellurium, r²SCAN's split-off energies were typically 5% under the measured ones (in Carrier and Wei, arXiv:cond-mat/0403409), while its gaps are usually too narrow, and its spin splittings have had only one test against measurement (Sakano et al., arXiv:1205.3005)."}, "notes": ["The bands, and so the gap, were made self-consistent with spin–orbit coupling, with no atom moved.", "The crystal has an inversion, which with time reversal keeps every level twofold, so no band's spins are split.", "Coordinates of k are in the reciprocal axes of the conventional cell.", "The remaining notes are on the crystal's structure and ground state.", "The gap in r²SCAN is typically 20 to 30% too narrow, by our tests."], "structure": {"cell": {"a": 4.058, "c": 13.879}, "sites": [["Rb", "4e", 0, 0, 0.3503], ["Mg", "2a", 0, 0, 0], ["H", "4c", 0, 0.5, 0], ["F", "4e", 0, 0, 0.1445]], "relaxed_in": "r²SCAN", "starting_structure": "a calculated one, made by putting other elements into a structure from the Materials Project or the Crystallography Open Database and relaxing it with the learned potential PET-OMat"}, "values": {"r²SCAN_gap_without_the_coupling_eV": 3.97, "r²SCAN_gap_with_the_coupling_eV": 3.97, "valence_top_at": "Γ", "conduction_bottom_at": "zone-boundary point k = (0, 0, 1)", "valence_spin_splitting_meV": 0, "valence_spin_splitting_coefficient_α_eV_Å": 0, "conduction_spin_splitting_meV": 0, "conduction_spin_splitting_coefficient_α_eV_Å": 0}, "ground_state": {"method": "r²SCAN", "program": "dft", "energy_above_hull_meV_per_atom": 21, "magnetic_order": "none"}, "notes_on_the_results": {"notes": ["Without the coupling, neither edge is a threefold level that lies clear of the other bands, so no split-off energy is given."]}, "run_times": {"this_property": ["r²SCAN+SOC single point with band energies (7 atoms, 72 k-points, with a search for the band edges over many further k-points): 8 s on 16 vCPUs (Intel Xeon)."]}}